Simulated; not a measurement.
{"material": "amorphous SiO₂/largely crystalline HfO₂ with an oxide layer of 50% Sc and 50% Sr", "family": "dipole layers between amorphous silica and largely crystalline hafnia", "design": {"dopant": "Sr", "codopant": "Sc", "share": 50}, "added_cations_1e14_per_cm2": {"Sc": 3.63, "Sr": 3.63}, "method": "Learned potentials made this structure. NEP89 quenched the two films, and PET-MAD relaxed them, and then, with every mass set to 25 u, melted the middle of the stack at 5000 K, held it at 3200 K for 4.5 ps, cooled it to 1400 K in 9 ps and then to 100 K, and relaxed it. r²SCAN at 500 eV (PAW, Γ point, dipole correction) then relaxed it for up to 12 steps, towards 0.12 eV/Å. Atoms tagged 0 stayed where the potentials put them, and those tagged 2 moved as one body. The undoped stacks' and crystalline oxides' values were calculated beforehand in the DFT code, with the same PAW files. A threshold shift is the vacuum step of a blank, which is the same stack with a layer of HfO₂, less this stack's.", "check_against_measurements": "This method missed its check: for six elements, differences between mean shifts were 0.32 V off, where 0.25 was allowed and predicting no change gives 0.44. That supports a large change's direction, and not its size. The other quantities are unchecked. Measured with Sc alone, in other stacks: −0.05 V for a whole film of its oxide, with fixed charge taken out (Adachi et al., ECS Transactions 11(4), 157, 2007). Measured with Sr alone, in other stacks: the most negative of five caps of unknown dose (Kirsch et al., Applied Physics Letters, 2008), whose shifts were 0.25 to 0.6 V in size (Sivasubramani et al., VLSI Symposium 2007).", "limits": "There is no silicon channel, gate metal or fixed charge, and the layer was put at the interface by hand. The potentials have no explicit long-range electrostatics. PET-MAD's energies favour large dipoles more than r²SCAN's do, so it probably exaggerates differences between layers. The slab's free faces can set its gap. The melt's height is fixed by an assumed volume for each oxide, which the added thickness mostly repeats.", "note": "This is one small glass. Its step scatters from glass to glass by 0.6 to 1.2 V, depending on the layer, so only the mean of many is a prediction. A state's shares are as the DFT code divides it among the atoms, and another division would give other shares.", "zero_of_the_shifts": "The blank only adds HfO₂ to HfO₂, which should shift nothing, yet its vacuum step lies 0.26 ± 0.05 V from that of the stack with no layer, for an unknown cause. So the zero of these shifts is unsure by about that much, and those from the blank were mostly more negative than the measured ones.", "threshold_shift_of_all_cells_V": {"mean": -0.715, "standard_error": 0.079, "cells": 128, "mean_from_the_stack_with_no_layer": -0.45}, "r2SCAN": {"vacuum_step_hafnia_less_silica_eV": -0.834, "slab_gap_eV": 3.966, "highest_filled_state_shares": {"O": 0.96, "Si": 0.0, "Hf": 0.03, "Sc": 0.0, "Sr": 0.01}, "lowest_empty_state_shares": {"O": 0.57, "Si": 0.03, "Hf": 0.13, "Sc": 0.13, "Sr": 0.14}, "threshold_shift_V": -0.183, "largest_force_left_eV_per_angstrom": 0.068, "dopants": {"Sc": {"effective_coordination_number": 4.78, "oxygen_bond_angstrom": 2.053, "share_of_its_oxygens_on_Si": 0.41, "share_of_its_oxygens_on_Hf": 0.65}, "Sr": {"effective_coordination_number": 5.28, "oxygen_bond_angstrom": 2.495, "share_of_its_oxygens_on_Si": 0.5, "share_of_its_oxygens_on_Hf": 0.5}}, "Si_O_Si_bridges": 44, "oxygens_on_one_Si": 9, "O_O_bonds": 0}, "structure_from_the_learned_potentials": {"cell_angstrom": [10.5, 10.5, 29.0], "elements": "O Si O O O Si Si Si Si O O Si O O O O Si O O O O O O Si O Si O O O O O Si O O O O Si O O Si O O Si O Si Si O O O Si Si Si Si O Si Si O Si O O O Si Si O O O O O O O O O O Hf O O O Hf Hf Hf O O O Hf O O O O Hf Hf Hf Hf O Hf Hf O O O O O Hf Hf O O O Hf Hf Hf O O O O O O O Hf O O O O O O O Hf O O Hf Hf Hf O O Hf O O O O Hf O O O O O O Hf O Sc Sr O O Sc Sc Sc O Sr O Sr Sr O O O O O", "tags": "100111011111110000011000110101110111101010111000010100011101000001110001222211122121211111112122112221212221222211121112211212122111221122112212111111111111111111", "positions_angstrom": [[5.352, 7.484, 11.841], [4.524, 10.298, 5.897], [1.972, 4.996, 6.443], [3.346, 0.038, 9.826], [2.051, 2.65, 10.266], [4.711, 2.255, 13.322], [3.104, 3.962, 7.014], [7.852, 7.037, 14.196], [6.097, 8.559, 10.895], [0.929, 8.594, 10.348], [8.147, 6.554, 12.684], [1.606, 9.268, 11.687], [4.324, 2.366, 9.923], [3.527, 4.657, 11.129], [4.598, 0.019, 7.535], [3.506, 0.895, 5.234], [0.924, 6.164, 6.909], [7.426, 4.479, 6.29], [9.435, 8.549, 8.607], [4.419, 8.286, 14.107], [9.181, 9.4, 12.086], [1.912, 10.171, 6.839], [0.801, 6.593, 8.478], [9.848, 1.529, 6.242], [0.994, 8.855, 13.112], [8.199, 6.637, 11.08], [3.828, 8.836, 5.673], [6.543, 9.934, 11.71], [4.62, 3.964, 6.346], [3.991, 3.7, 13.68], [3.085, 8.544, 11.748], [10.493, 7.618, 9.468], [3.237, 8.404, 8.192], [6.211, 2.684, 12.894], [3.36, 6.162, 13.207], [1.506, 4.162, 12.883], [3.098, 1.346, 10.737], [7.57, 10.186, 7.491], [8.796, 3.666, 12.744], [2.565, 8.672, 6.717], [7.437, 2.964, 10.512], [9.697, 3.078, 6.648], [7.631, 2.771, 12.133], [7.522, 7.972, 10.479], [3.012, 4.624, 12.677], [2.15, 1.126, 6.117], [9.974, 0.565, 7.555], [9.91, 5.659, 6.525], [6.497, 2.114, 6.878], [3.366, 3.658, 9.853], [7.138, 0.727, 6.307], [8.146, 10.368, 11.399], [8.919, 4.444, 6.996], [8.658, 4.427, 8.615], [4.135, 9.626, 8.82], [7.329, 4.246, 9.535], [5.372, 8.93, 9.539], [3.968, 7.618, 12.713], [6.092, 4.233, 8.493], [1.699, 0.417, 11.503], [2.488, 2.455, 7.013], [8.942, 10.105, 8.373], [6.124, 3.7, 6.949], [1.508, 7.546, 6.235], [8.492, 1.073, 5.462], [7.227, 5.475, 10.546], [8.568, 0.195, 9.855], [9.694, 6.616, 10.491], [3.309, 4.565, 8.479], [6.03, 0.002, 5.361], [0.724, 1.404, 5.384], [3.829, 1.49, 12.22], [3.634, 3.005, 21.948], [5.384, 4.122, 22.229], [0.138, 5.532, 21.747], [5.378, 5.493, 23.698], [5.357, 6.997, 19.833], [8.836, 3.227, 18.319], [7.086, 5.919, 19.697], [7.137, 1.539, 23.339], [7.135, 0.282, 21.757], [8.814, 4.434, 19.993], [1.883, 0.243, 23.711], [5.441, 3.171, 18.541], [7.132, 8.256, 21.94], [1.912, 1.667, 19.437], [4.013, 7.096, 17.689], [8.889, 1.714, 19.89], [3.892, 0.453, 16.364], [3.592, 0.487, 19.706], [0.049, 5.864, 19.591], [1.91, 3.221, 18.179], [3.623, 5.533, 21.747], [0.517, 0.787, 16.347], [8.888, 4.121, 22.232], [8.881, 5.496, 23.699], [10.36, 1.889, 17.933], [5.355, 4.435, 20.103], [8.89, 0.243, 23.709], [5.385, 0.244, 23.712], [5.382, 9.374, 22.239], [3.587, 5.818, 19.537], [3.631, 0.281, 21.755], [8.966, 9.702, 20.135], [0.137, 3.006, 21.95], [3.628, 6.784, 23.333], [1.885, 4.123, 22.236], [0.084, 0.509, 19.625], [0.136, 0.284, 21.751], [0.131, 8.258, 21.943], [5.388, 2.686, 23.758], [1.877, 7.936, 23.762], [1.72, 2.433, 16.25], [5.34, 9.649, 20.096], [7.103, 2.074, 18.087], [3.636, 1.536, 23.339], [6.864, 6.152, 15.105], [8.815, 6.989, 20.004], [9.964, 6.891, 17.77], [1.887, 2.686, 23.766], [5.382, 7.934, 23.761], [1.858, 9.752, 20.099], [5.346, 1.71, 19.937], [7.13, 6.786, 23.328], [8.303, 1.275, 12.188], [7.127, 5.532, 21.743], [5.454, 8.489, 18.35], [8.883, 9.374, 22.235], [0.137, 1.535, 23.339], [3.77, 9.795, 18.1], [5.387, 9.604, 16.209], [7.166, 0.621, 19.67], [7.139, 3.007, 21.945], [8.878, 7.936, 23.76], [8.933, 4.113, 16.44], [0.281, 4.375, 18.249], [1.88, 9.374, 22.236], [3.63, 8.257, 21.948], [3.703, 4.402, 17.943], [3.998, 1.861, 17.767], [1.881, 5.494, 23.709], [8.886, 2.686, 23.766], [2.098, 4.324, 20.067], [0.13, 6.788, 23.332], [7.54, 8.639, 14.213], [8.807, 8.459, 18.543], [4.555, 5.916, 15.678], [9.307, 6.934, 14.954], [4.831, 1.171, 14.564], [5.83, 9.646, 14.342], [8.312, 5.951, 16.709], [9.762, 9.124, 13.925], [9.899, 0.354, 14.837], [10.214, 4.537, 14.464], [7.164, 7.226, 17.933], [1.808, 8.306, 17.72], [0.16, 2.343, 11.695], [6.971, 4.648, 18.073], [1.83, 6.816, 19.535], [7.168, 9.725, 18.26], [2.138, 10.159, 16.012], [10.427, 9.866, 17.87]]}, "structure_after_r2SCAN": {"cell_angstrom": [10.5, 10.5, 29.0], "elements": "O Si O O O Si Si Si Si O O Si O O O O Si O O O O O O Si O Si O O O O O Si O O O O Si O O Si O O Si O Si Si O O O Si Si Si Si O Si Si O Si O O O Si Si O O O O O O O O O O Hf O O O Hf Hf Hf O O O Hf O O O O Hf Hf Hf Hf O Hf Hf O O O O O Hf Hf O O O Hf Hf Hf O O O O O O O Hf O O O O O O O Hf O O Hf Hf Hf O O Hf O O O O Hf O O O O O O Hf O Sc Sr O O Sc Sc Sc O Sr O Sr Sr O O O O O", "tags": "100111011111110000011000110101110111101010111000010100011101000001110001222211122121211111112122112221212221222211121112211212122111221122112212111111111111111111", "positions_angstrom": [[5.461, 7.693, 11.931], [4.524, 10.298, 5.897], [1.972, 4.996, 6.443], [3.396, 0.119, 9.799], [2.019, 2.721, 10.398], [4.768, 2.473, 13.191], [3.104, 3.962, 7.014], [7.89, 7.612, 14.119], [6.159, 8.698, 10.875], [0.965, 8.605, 10.332], [8.171, 6.788, 12.721], [1.646, 9.307, 11.65], [4.29, 2.48, 9.968], [3.431, 4.852, 11.089], [4.598, 0.019, 7.535], [3.506, 0.895, 5.234], [0.924, 6.164, 6.909], [7.426, 4.479, 6.29], [9.435, 8.549, 8.607], [4.423, 8.569, 14.122], [9.293, 9.574, 12.041], [1.912, 10.171, 6.839], [0.801, 6.593, 8.478], [9.848, 1.529, 6.242], [1.053, 8.908, 13.097], [8.203, 6.72, 11.09], [3.828, 8.836, 5.673], [6.611, 10.12, 11.563], [4.62, 3.964, 6.346], [4.042, 3.886, 13.527], [3.145, 8.64, 11.698], [10.508, 7.634, 9.468], [3.237, 8.404, 8.192], [6.27, 2.853, 12.762], [3.467, 6.372, 13.225], [1.531, 4.473, 12.993], [3.107, 1.408, 10.74], [7.57, 10.186, 7.491], [8.844, 3.842, 12.608], [2.565, 8.672, 6.717], [7.434, 2.983, 10.439], [9.697, 3.078, 6.648], [7.709, 2.89, 12.037], [7.559, 8.049, 10.464], [3.037, 4.87, 12.672], [2.15, 1.126, 6.117], [9.974, 0.565, 7.555], [9.91, 5.659, 6.525], [6.497, 2.114, 6.878], [3.291, 3.742, 9.901], [7.138, 0.727, 6.307], [8.22, 10.518, 11.357], [8.919, 4.444, 6.996], [8.658, 4.427, 8.615], [4.135, 9.626, 8.82], [7.333, 4.292, 9.523], [5.368, 8.915, 9.529], [4.045, 7.831, 12.74], [6.092, 4.233, 8.493], [1.744, 0.442, 11.484], [2.488, 2.455, 7.013], [8.942, 10.105, 8.373], [6.124, 3.7, 6.949], [1.508, 7.546, 6.235], [8.492, 1.073, 5.462], [7.265, 5.52, 10.57], [8.609, 0.269, 9.81], [9.712, 6.664, 10.532], [3.309, 4.565, 8.479], [6.03, 0.002, 5.361], [0.724, 1.404, 5.384], [3.862, 1.54, 12.235], [4.048, 3.85, 21.88], [5.798, 4.967, 22.162], [0.552, 6.377, 21.68], [5.792, 6.338, 23.631], [5.75, 7.834, 19.791], [9.302, 4.032, 18.207], [7.456, 6.75, 19.636], [7.551, 2.384, 23.271], [7.549, 1.128, 21.689], [9.238, 5.257, 19.908], [2.297, 1.088, 23.643], [5.885, 3.949, 18.508], [7.546, 9.101, 21.872], [2.295, 2.462, 19.457], [4.335, 7.843, 17.724], [9.362, 2.543, 19.761], [4.031, 1.228, 16.385], [4.044, 1.325, 19.658], [0.365, 6.683, 19.523], [2.335, 3.971, 18.186], [4.037, 6.378, 21.68], [0.879, 1.382, 16.234], [9.302, 4.966, 22.164], [9.295, 6.341, 23.632], [10.845, 2.695, 17.738], [5.776, 5.277, 20.021], [9.304, 1.088, 23.641], [5.799, 1.089, 23.644], [5.796, 10.219, 22.172], [3.997, 6.603, 19.478], [4.045, 1.126, 21.688], [9.354, 10.536, 20.054], [0.551, 3.851, 21.882], [4.042, 7.629, 23.265], [2.299, 4.968, 22.168], [0.515, 1.302, 19.557], [0.55, 1.129, 21.684], [0.545, 9.103, 21.875], [5.802, 3.531, 23.691], [2.291, 8.781, 23.695], [2.466, 2.712, 16.292], [5.744, 10.498, 20.007], [7.546, 2.883, 18.022], [4.05, 2.382, 23.271], [7.037, 6.736, 15.152], [9.178, 7.838, 19.955], [10.294, 7.665, 17.699], [2.301, 3.531, 23.698], [5.797, 8.779, 23.693], [2.238, 10.554, 20.035], [5.827, 2.563, 19.953], [7.544, 7.632, 23.26], [8.388, 1.405, 12.187], [7.541, 6.377, 21.676], [5.804, 9.307, 18.269], [9.297, 10.219, 22.168], [0.551, 2.38, 23.272], [4.055, 10.574, 18.092], [5.556, 10.134, 16.208], [7.607, 1.442, 19.594], [7.553, 3.852, 21.878], [9.292, 8.781, 23.692], [9.369, 4.914, 16.306], [0.727, 5.156, 18.21], [2.295, 10.219, 22.168], [4.044, 9.102, 21.881], [4.119, 5.146, 17.826], [4.474, 2.578, 17.852], [2.295, 6.339, 23.642], [9.3, 3.532, 23.698], [2.629, 5.025, 19.972], [0.545, 7.633, 23.265], [7.527, 9.178, 14.033], [9.149, 9.272, 18.469], [4.724, 6.564, 15.769], [9.391, 7.681, 14.821], [4.944, 1.538, 14.525], [5.756, 10.048, 14.348], [8.627, 6.706, 16.66], [9.929, 9.592, 13.887], [10.403, 0.964, 14.566], [10.052, 5.345, 13.989], [7.517, 8.042, 17.867], [2.165, 9.042, 17.77], [0.374, 2.321, 12.301], [7.436, 5.451, 18.012], [2.191, 7.526, 19.545], [7.534, 10.554, 18.163], [2.417, 10.66, 15.938], [10.765, 10.633, 17.78]]}, "run_times": ["melt and quench of 2 cells with the learned potential PET-MAD, 64 runs (162 atoms): 1,805 to 4,701 s each on 4 vCPUs (AMD EPYC, Intel Xeon).", "r²SCAN relaxation, 128 runs (162 atoms): 118 to 1,779 s each on 16 vCPUs (AMD EPYC, Intel Xeon).", "HSE06 single point, 4 runs (162 atoms): 430 to 992 s each on 16 vCPUs (AMD EPYC, Intel Xeon)."]}